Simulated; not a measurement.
{"formula": "La5Ru2Sb", "space_group": "I4/mcm", "property": "Mössbauer parameters", "of": {"nucleus": "99Ru"}, "method": {"name": "r²SCAN", "program": "dft", "known_error": "In our tests its isomer shifts missed 11 measured ones by 0.06 mm/s on average, of a range of 1.9."}, "notes": ["The parameters are for atoms at rest. Velocities are for the γ ray of 89.4 keV. The coupling is eQVzz, for the excited level's tabulated quadrupole moment Q of +231 mb (Stone, IAEA, INDC(NDS)-0833, 2021).", "The isomer shift is against Ru metal, from the density at the nucleus by a straight line that is fitted to the measured shifts of 11 sites. Four of those are complex ions, which we calculated in salts of our own choice. We haven't compared this nucleus's calculated couplings with measured ones.", "Spin–orbit coupling is left out, which can move the gradients at and beside Sb. In our tests it moved some heavy elements' by next to nothing, and Bi's in Bi₂Se₃ by over half."], "values": {"sites": {"Ru": {"isomer_shift_mm_per_s": 0.2, "quadrupole_coupling_mm_per_s": -0.16, "Vzz_1e21_V_per_m2": -2.12, "asymmetry": 0.43, "Vzz_axis": "at right angles to c"}}}, "structure": {"cell": {"a": 8.092, "c": 13.993}, "sites": [["La", "4c", 0, 0, 0], ["La", "16l", 0.1598, 0.6598, 0.1317], ["Ru", "8h", 0.3512, 0.8512, 0], ["Sb", "4a", 0, 0, 0.25]], "relaxed_in": "r²SCAN", "starting_structure": "a calculated one from the Alexandria database"}, "ground_state": {"method": "r²SCAN", "program": "dft", "energy_above_hull_meV_per_atom": 49, "magnetic_order": "none"}, "notes_on_the_results": {"notes": ["By Löwdin's projections, Ru's d orbitals hold 7.50 electrons, and dxy + dx²−y² − (dxz + dyz)/2 − dz² is +0.08, with z along the axis of Vzz. These counts move charge from anions to cations, so they compare only between sites with like neighbours, and to about 0.03 electron. A positive imbalance makes Vzz more positive, but uneven p orbitals, which aren't counted, often outweigh it."]}, "run_times": {"this_property": ["r²SCAN single point with electric field gradients (16 atoms, 432 k-points): 18 s on 16 vCPUs (AMD EPYC).", "r²SCAN single point with electric field gradients (16 atoms, 200 k-points): 37 s on 4 vCPUs (AMD EPYC).", "r²SCAN single point (16 atoms, 200 k-points): 46 s on 4 vCPUs (AMD EPYC).", "Together these used 10 vCPU-minutes."]}}